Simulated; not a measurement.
{"formula": "Na3Ag3HgF8", "space_group": "R-3m", "property": "orbital make-up of the electronic states", "method": {"name": "r²SCAN, with Löwdin's projections of the states", "program": "our DFT code", "known_error": "In our tests on 61 crystals, our DFT code and VASP agreed within 0.05 eV on a centre and 1 point on a share nine times in ten, but another choice of orbitals often changes a share by 10 to 60% of itself, and typically moves a centre by 0.1 eV, or by 0.3 for an early metal's d and 0.7 for a metal's p."}, "notes": ["Our DFT code projects the states on free atoms' orbitals, made orthogonal by Löwdin's method, and our own script averages over energy, so counts and shares are approximate.", "A shell's centre is the mean energy of the middle 80% of its filled states, over all its element's atoms, and its marks are the means around their 10% and 90% points. Its count includes its share of the bonds, so a formally empty shell has one too.", "What a shell has below the lowest energy that is counted, as in the 2s bands of N, O and F, is left out, so its count can be short.", "Energies are from the valence-band top, and states are counted down to −12 eV, or −17 for Hg 5d. A shell may have gaps between its marks, so its centre is a mean and needn't be a level. Weight in a distant band can pull a mark far out, and the centre too.", "The shares of the highest filled and the lowest empty state are means over any states that are degenerate with them. Those within 0.3 eV can differ, since a flatter band nearby can outweigh that state.", "These states are calculated without spin–orbit coupling, which would split Hg 5d.", "The remaining notes are on the crystal's structure and ground state.", "r²SCAN puts Cu's and Ag's filled d levels too high, so such a compound's gap is typically 1 to 2 eV too narrow, and can close."], "caution": "Some of these results are doubtful; see the notes after them.", "values": {"filled_shells": {"Ag 4d": {"electrons_per_atom": 10.0, "centre_eV": -0.78, "lower_mark_eV": -2.7, "upper_mark_eV": -0.1}, "Hg 5d": {"electrons_per_atom": 9.9, "centre_eV": -4.84, "lower_mark_eV": -5.7, "upper_mark_eV": -1.7}, "F 2p": {"electrons_per_atom": 5.7, "centre_eV": -3.14, "lower_mark_eV": -4.5, "upper_mark_eV": -1.2}}, "shares_within_0.3_eV_of_the_valence_band_top_percent": {"Ag 4d": 77, "F 2p": 22, "the rest": 1}, "shares_within_0.3_eV_of_the_conduction_band_bottom_percent": {"F 2p": 15, "Ag 4d": 1, "the rest": 85}, "shares_of_the_highest_filled_state_percent": {"Ag 4d": 70, "F 2p": 29, "the rest": 1}, "shares_of_the_lowest_empty_state_percent": {"F 2p": 12, "Ag 4d": 1, "the rest": 87}}, "structure": {"cell": {"a": 6.681, "c": 17.07}, "sites": [["Na", "9d", 0.5, 0, 0.5], ["Ag", "9e", 0.5, 0, 0], ["Hg", "3b", 0, 0, 0.5], ["F", "6c", 0, 0, 0.2407], ["F", "18h", 0.1659, 0.8341, 0.5736]], "relaxed_in": "r²SCAN", "starting_structure": "a calculated one from the Alexandria database"}, "ground_state": {"method": "r²SCAN", "program": "our DFT code", "energy_above_hull_meV_per_atom": 42, "magnetic_order": "none"}, "notes_on_the_results": {"notes": ["The rest of the states lies in shells that aren't named, such as most elements' outer s, or in no orbital, as between the atoms. At the conduction-band bottom it is so large that the named shells are a poor description. Most metals' empty p shells aren't projected on, so their neighbours' counts and shares take in part of that weight.", "The remaining notes are on the crystal's structure and ground state.", "The crystal's relaxation began in space group C2/m with 15 atoms in the primitive cell, and ended within 0.03 Å of the higher symmetry of space group R-3m."]}, "run_times": {"this_property": ["Our DFT code, r²SCAN single point with density of states (15 atoms, 6×6×6 k-mesh, 12×12×12 k-mesh for the density of states): 66 s on 16 vCPUs (Intel Xeon)."]}}